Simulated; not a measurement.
{"property": "capture of carriers at a defect's level", "host": "Hf₀.₅Zr₀.₅O₂ in hafnia's polar orthorhombic form, with Hf and Zr in alternate (001) planes", "formula": "HfZrO4", "space_group": "Pc", "defect": "W on a site of Hf next to a vacancy of Zr", "symbol": "W_Hf–v_Zr", "level": "(-2/-3)", "series": ["Capture at the levels of W_Hf–v_Zr in Hf₀.₅Zr₀.₅O₂ in hafnia's polar orthorhombic form, with Hf and Zr in alternate (001) planes", "Capture at the (-2/-3) level of W_Hf in Hf₀.₅Zr₀.₅O₂ in hafnia's polar orthorhombic form, with Hf and Zr in alternate (001) planes, alone and with a neighbouring defect", "Capture at the (-2/-3) level of v_Zr in Hf₀.₅Zr₀.₅O₂ in hafnia's polar orthorhombic form, with Hf and Zr in alternate (001) planes, alone and with a neighbouring defect"], "method": "Every value is calculated by DFT, and not measured, in our plane-wave PAW DFT code. Each is under its method's name: the screened hybrid HSE06; DD-r²SCAN, which is r²SCAN with a share of 1/ε∞ = 0.205 of unscreened exact exchange; the middle-range hybrid HISS; or plain r²SCAN, whose gap is too narrow. The cell has 144 sites, on r²SCAN's lattice, with one mean-value k-point and smooth cutoffs centred on 510 eV (HSE06 and HISS) and 540 eV (DD-r²SCAN and r²SCAN). Each charge's start came from a search of many sites, shapes and spins in r²SCAN and HSE06, on an earlier build. HSE06 relaxed those starts. To find two states that a downhill path joins, one charge's structure is then given the other charge and relaxed. Each method relaxed both states at those spins, and followed each along the line through the minima, with closed shells kept unpolarised. Lower electronic states were searched for at both minima's structures, and not at the other points. The points take a looser SCF tolerance than the default, which moved a test's energy by under 0.2 meV. Where the carrier leaves its orbital on the defect, the difference of the two curves is extended as a straight line. Levels have Kumagai and Oba's correction (Phys. Rev. B 89, 195205), and count from that method's own band edges. The ions beyond the cell are added, as a second vibration that a point charge displaces, to the relaxation energies, Huang–Rhys factors, light, barriers and cross-sections. Cross-sections follow Alkauskas, Yan and Van de Walle (Phys. Rev. B 90, 075202), on each method's anharmonic curves. All take HSE06's electron–phonon coupling with the bands within 26 meV of the edge, uncorrected for the cell's charge, and a point charge's Sommerfeld factor at HSE06's harmonic mean mass. That analysis is by our own code. There is no spin–orbit coupling, dispersion term, vibrational entropy or narrowing of the gap by vibrations.", "lab_check": {"result": "This kind missed most of the marks that were set before it was compared with measurements. Only its levels passed. The figures are HSE06's, mostly for Si, Ge and GaN, and no gate oxide or silicon nitride was checked.", "levels": "Passed in HSE06 and DD-r²SCAN, and missed in the other two. 55 of 57 were found, and missed by 0.13 eV on average (10% of the gap), and by up to 0.67. DD-r²SCAN's missed by 0.13, HISS's by 0.18 and r²SCAN's by 0.28. Differences within a host missed by 0.14 eV, which is 90% of their mean size, though those over 0.2 eV had the right sign in 93% of pairs. The only three in oxides (Ga₂O₃ and ZnO) were all about 0.4 eV too shallow (34 to 71% of their depth). HSE06's gaps of GaN and AlN are 8% too narrow, and the other hybrids' 5 to 16% too wide. Oxides' gaps may be further off.", "relaxation_energies": "Missed. 20 were too large by 0.17 eV on average (53% of the measured mean), as an offset and not a factor, and the other hybrids' were larger still. In GaN about 0.07 eV of that comes from how the measured ones are defined. Changes within a host were good to 28%, and those over 0.1 eV had the right sign in 96% of pairs. Ten phonon energies were 37% too low, largely as they leave out the ions beyond the cell.", "light": "Missed. All 16 energies were too low, by 0.45 eV on average (17%; DD-r²SCAN's missed by 12% and HISS's by 11%) and by up to 1.3 in ZnO, though changes over 0.2 eV within a host all had the right sign. Ten widths in GaN were within 11% on average, but their order was unreliable.", "cross_sections": "Missed badly. 30 of 44 got a value. The 16 that release under three times their relaxation energy were off by a median factor of 10, and by up to 10⁵. The other 14 were off by a median factor of about 6,000, and by up to 10¹⁰ or more, nearly all too low, as were all 7 at attractive centres.", "barriers": "Missed. The cross-sections' own had a value for only 11, which missed by 0.02 eV on average, or as much as their size. Of the 16 classical barriers on the curves, 8 were under 0.1 eV, and the rest were 0.12 to 2.3 eV. So a high barrier or a small cross-section here doesn't show that the real capture is slow."}, "known_error": "A random sample, of 69 levels of 25 defects, was repeated in HSE06 in a cell about twice as large, at one k-point. In gaps over 2 eV the levels moved by 0.3% of the gap on average, the relaxation energies by 1.5% of their mean and the barriers by 5% of theirs. In narrower gaps those were 1.3%, 7% and 27%, the last mostly in a few cases. Cross-sections typically moved under twofold, but at worst by over 10⁵ (in Ge). By the later, fuller set of those repeats, about one in nine distances between the minima, and one in seven Huang–Rhys factors, moved by 10% or more. Searching 26 crossings in all coordinates changed their barriers by about 20% of their mean, and lowered 5 by over 0.1 eV. In a small cell, VASP's HSE06 repeated 172 sums of the two relaxation energies to 0.3% of their mean in the wider gaps, and to 0.5% in the narrower. In one more it ended in another electronic state, and was 55% higher. A barrier that rests on an extended curve is rough. Searching 61 defects again, with three times the random moves, found a lower state at 7 of their 183 stable charges (4%).", "definitions": "Q is the mass-weighted distance along the straight line from the higher charge's minimum (x = 0) to the lower's (x = 1). A charge's relaxation energy is its energy at the other's structure above its own minimum. Its phonon energy is from the cell's curvature along Q about that minimum, and its Huang–Rhys factor counts the phonons in its relaxation. A barrier on the curves is the least classical energy at which the two states meet, with the carrier at its band's edge. Tunnelling or a crossing off the line can make a real activation energy far lower, and a repulsive centre's field adds to it. Marcus's is (released − λ)²/4λ, for the mean relaxation energy λ, where the two are within twofold. A capture is inverted if it releases more than the final charge's relaxation energy. Light's energies are vertical ones, between the level and that band's edge. They're given where they lie in the gap and both charges keep the carrier on the defect, and don't show that it glows. A width is at half height, for a Gaussian. It takes one vibration along the line for all those in the cell, and so is narrower than they would give wherever soft and stiff ones both take part. A cross-section is for direct capture by many phonons alone, into one final structure, and is the coefficient over √(3kT/m), with the density-of-states mass. It leaves out capture through excited or hydrogen-like states, other vibrations, Auger capture and light, so a real one can be far larger. The carrier is taken to be in its band, though many oxides trap holes by themselves. A host's atom between the sites, with an empty site beside it, has sometimes just swung aside by about 1 Å, with its bonds whole. A small v is a vacancy.", "notes_with_values_in_HSE06_unless_they_name_another_method": ["In this host HSE06 traps a hole with no defect, about 0.35 eV from its band's edge. So a defect binds one only by as much as its level is deeper than that."], "band_gap_eV": {"HSE06": 5.62, "DD-r²SCAN": 6.33, "HISS": 6.49, "r²SCAN": 4.47}, "level_above_valence_band_eV": {"HSE06": 3.71, "DD-r²SCAN": 3.98, "HISS": 4.08, "r²SCAN": 3.06}, "distance_between_the_minima_u½Å": {"HSE06": 2.6, "DD-r²SCAN": 2.57, "HISS": 2.63, "r²SCAN": 2.22}, "longest_move_of_an_atom_Å": {"HSE06": 0.18, "DD-r²SCAN": 0.18, "HISS": 0.19, "r²SCAN": 0.15}, "part_of_each_relaxation_energy_from_ions_beyond_the_cell_eV": 0.29, "states": [{"charge": -2, "net_spin_μB": 0, "structure_in_HSE06": "One W lies on a 7-fold site of Hf, with 7 O at 1.75 to 2.67 Å. A 7-fold site of Zr is empty, 3.56 Å from the W.", "relaxation_energy_eV": {"HSE06": 1.07, "DD-r²SCAN": 1.11, "HISS": 1.16, "r²SCAN": 0.96}, "phonon_energy_meV": {"HSE06": 33, "DD-r²SCAN": 34, "HISS": 34, "r²SCAN": 35}, "Huang_Rhys_factor": {"HSE06": 27.0, "DD-r²SCAN": 28.0, "HISS": 29.0, "r²SCAN": 23.0}}, {"charge": -3, "net_spin_μB": 1, "structure_in_HSE06": "One W lies on a 7-fold site of Hf, with 7 O at 1.76 to 2.50 Å. A 7-fold site of Zr is empty, 3.59 Å from the W.", "relaxation_energy_eV": {"HSE06": 1.15, "DD-r²SCAN": 1.19, "HISS": 1.25, "r²SCAN": 1.01}, "phonon_energy_meV": {"HSE06": 33, "DD-r²SCAN": 33, "HISS": 34, "r²SCAN": 35}, "Huang_Rhys_factor": {"HSE06": 30.0, "DD-r²SCAN": 30.0, "HISS": 32.0, "r²SCAN": 24.0}}], "electron_capture": {"reaction": "W_Hf–v_Zr(-2) + e⁻ → W_Hf–v_Zr(-3)", "centre": "repulsive", "energy_released_eV": {"HSE06": 1.91, "DD-r²SCAN": 2.35, "HISS": 2.41, "r²SCAN": 1.41}, "barrier_rests_on_an_extended_curve_in": "DD-r²SCAN and HISS", "barrier_on_the_curves_eV": {"r²SCAN": 0.04}, "Marcus's_barrier_eV": {"HSE06": 0.14, "DD-r²SCAN": 0.31, "HISS": 0.3, "r²SCAN": 0.05}, "emitted_light_eV": {"HSE06": 0.76, "DD-r²SCAN": 1.16, "HISS": 1.16, "r²SCAN": 0.4}, "its_width_at_0_K_eV": {"HSE06": 0.54, "DD-r²SCAN": 0.55, "HISS": 0.57}, "absorbed_light_that_frees_the_carrier_eV": {"HSE06": 2.98, "DD-r²SCAN": 3.46, "HISS": 3.57, "r²SCAN": 2.37}, "direct_multiphonon_cross_section_at_300_K_cm²": {"HSE06": 2.2e-20, "DD-r²SCAN": 4.6e-22, "HISS": 7.7e-22, "r²SCAN": 1.5e-19}, "its_range_among_the_hybrids_in_decades": 1.7, "in_HSE06": {"coupling_eV_per_u½Å": 0.0084, "coupling_taken_at": "W_Hf–v_Zr(-3)", "Sommerfeld_factor_at_300_K": 0.0004, "coefficient_at_300_K_cm³_per_s": 1.9e-13, "cross_section_cm²": {"150 K": 9.2e-22, "450 K": 1.2e-19}, "its_activation_energy_near_300_K_eV": 0.11}}, "hole_capture": {"reaction": "W_Hf–v_Zr(-3) + h⁺ → W_Hf–v_Zr(-2)", "centre": "attractive", "energy_released_eV": {"HSE06": 3.71, "DD-r²SCAN": 3.98, "HISS": 4.08, "r²SCAN": 3.06}, "barrier_on_the_curves_eV": {"DD-r²SCAN": "over 2.5", "HISS": "over 2.5"}, "Marcus's_barrier_eV": {"HSE06": 1.52, "DD-r²SCAN": 1.76, "HISS": 1.71, "r²SCAN": 1.09}, "emitted_light_eV": {"HSE06": 2.64, "DD-r²SCAN": 2.88, "HISS": 2.92, "r²SCAN": 2.1}, "its_width_at_0_K_eV": {"HSE06": 0.5, "DD-r²SCAN": 0.51, "HISS": 0.52, "r²SCAN": 0.5}, "absorbed_light_that_frees_the_carrier_eV": {"HSE06": 4.86, "DD-r²SCAN": 5.17, "HISS": 5.34, "r²SCAN": 4.06}, "doubts_on_the_cross_section": "In HSE06 the capture releases over three times its relaxation energy, where one vibration gives far too little, and other routes usually take over. An attractive centre often captures much faster through its hydrogen-like states.", "direct_multiphonon_cross_section_at_300_K_cm²": {"HSE06": "under 1e-24", "DD-r²SCAN": "under 1e-24", "HISS": "under 1e-24", "r²SCAN": "under 1e-24"}, "in_HSE06": {"coupling_eV_per_u½Å": 0.0044, "coupling_taken_at": "W_Hf–v_Zr(-2)", "Sommerfeld_factor_at_300_K": 27.0}}, "agreement_between_methods": {"the_level_lies": {"in the gap's upper half": "HSE06, DD-r²SCAN, HISS and r²SCAN"}, "the_lower_barrier_on_the_curves_is": {"the electron's": "HSE06, DD-r²SCAN, HISS and r²SCAN"}, "the_electron's_capture_is": {"inverted": "HSE06, DD-r²SCAN, HISS and r²SCAN"}, "the_hole's_capture_is": {"inverted": "HSE06, DD-r²SCAN, HISS and r²SCAN"}, "range_of_λ_among_the_hybrids_as_percent_of_its_mean": 8}, "atoms_in_HSE06": {"orbital_that_takes_the_carrier": "By Löwdin's projections at x = 0.5 and one k-point, which can make like atoms differ, it has 67% on W1 (mostly d) and 8% on O2 (mostly p), and 1% on the half of the atoms that is furthest from the defect.", "bonds_and_near_distances_that_change_most_Å_from_-2_to_-3": ["Zr1–O3 2.613 → 2.383", "Zr2–O2 2.404 → 2.210", "O13–W1 2.674 → 2.500", "O2–Hf1 2.389 → 2.242", "O3–W1 1.952 → 2.092", "O2–W1 1.807 → 1.946", "O1–O11 3.080 → 3.149", "O1–O7 3.657 → 3.704", "O9–O8 3.444 → 3.409"], "shortest_distances_between_a_vacancy's_neighbours_Å": ["O–O 2.73 → 2.73 (2.54 in the perfect crystal)", "O–O 2.73 → 2.73 (2.56 in the perfect crystal)", "O–O 2.77 → 2.77 (2.53 in the perfect crystal)", "O–O 2.78 → 2.77 (2.56 in the perfect crystal)", "O–O 2.85 → 2.85 (2.73 in the perfect crystal)", "O–O 2.88 → 2.88 (2.66 in the perfect crystal)"], "columns": "atom | place at x = 0, in Å from the defect's middle | move to x = 1, in Å | moments at x = 0 and 1, in μB | Bader charges likewise", "nearest_atoms": ["W1 | 0.24 -1.29 -1.20 | -0.02 -0.02 -0.03 | 0.00 0.77 | 3.17 2.82", "O1 | 0.67 -0.46 0.28 | -0.03 -0.06 0.00 | 0.00 -0.02 | -1.03 -1.08", "O2 | -0.73 -0.01 -2.03 | -0.03 0.14 -0.07 | 0.00 0.05 | -1.20 -1.31", "O3 | -1.06 -2.40 -0.26 | -0.14 0.00 0.12 | 0.00 0.03 | -1.31 -1.36", "O4 | 1.85 -0.43 -1.99 | -0.04 0.08 -0.11 | 0.00 0.04 | -1.32 -1.34", "O5 | 1.01 -2.63 -2.49 | 0.06 -0.03 -0.04 | 0.00 0.01 | -1.33 -1.35", "O6 | 1.45 -2.74 -0.05 | -0.06 -0.06 -0.01 | 0.00 0.02 | -1.37 -1.36", "O7 | 1.29 2.35 2.53 | 0.00 0.00 0.00 | 0.00 0.00 | -1.32 -1.32", "O8 | -2.11 0.19 0.37 | -0.01 0.02 0.03 | 0.00 0.00 | -1.28 -1.28", "O9 | -1.56 2.77 2.59 | 0.00 0.00 -0.01 | 0.00 0.00 | -1.33 -1.33", "O10 | -1.48 2.84 -0.19 | 0.01 0.00 0.00 | 0.00 0.00 | -1.35 -1.35", "O11 | 1.50 2.46 -0.19 | 0.00 0.01 0.00 | 0.00 0.00 | -1.32 -1.32", "O12 | -0.83 0.28 3.43 | 0.02 0.02 0.03 | 0.00 0.00 | -1.31 -1.31", "O13 | -1.61 -2.51 -2.71 | 0.08 0.07 0.07 | 0.00 0.00 | -1.35 -1.36", "Hf1 | -2.56 1.30 -1.22 | 0.07 -0.03 -0.02 | 0.00 0.01 | 2.77 2.77", "Zr1 | -2.90 -1.31 1.25 | 0.04 -0.04 -0.04 | 0.00 0.01 | 2.69 2.69", "Zr2 | -0.20 1.32 -3.96 | -0.01 -0.04 0.06 | 0.00 0.01 | 2.72 2.73"]}, "curves_in_HSE06": {"columns": "x | Q in u½Å | the cell's energy in eV above its own minimum, of W_Hf–v_Zr(-2) | of W_Hf–v_Zr(-3). Brackets mark a point that the curve leaves out, as one charge's electrons are changing their state there or before it, and a dash one that wasn't obtained.", "points": ["-1.55 | -4.03 | 2.623 | –", "-1.17 | -3.05 | 1.422 | –", "-0.80 | -2.07 | 0.621 | (2.660)", "-0.41 | -1.06 | 0.155 | 1.713", "0.00 | 0.00 | 0.000 | 0.864", "0.25 | 0.65 | 0.053 | 0.483", "0.50 | 1.30 | 0.206 | 0.214", "0.75 | 1.95 | 0.452 | 0.053", "1.00 | 2.60 | 0.788 | 0.000", "1.40 | 3.65 | 1.516 | 0.142", "1.83 | 4.76 | 2.538 | 0.609", "2.25 | 5.85 | 3.821 | 1.419", "2.66 | 6.93 | 5.431 | 2.629"]}, "repeats": {"HSE06_in_96_sites_at_one_k_point": {"level_above_valence_band_eV": 3.64, "distance_u½Å": 2.9, "relaxation_energies_eV": [1.07, 1.15], "barriers_eV": {"electron": 0.15, "hole": 2.22}, "sum_of_that_cell's_own_two_relaxation_energies_at_those_structures_eV": {"HSE06 in our DFT code": 1.569, "HSE06 in VASP 6.6.1, at 600 eV": 1.573}}}, "host_crystal": {"primitive_cell_Å": ["0.0000 5.0511 0.0000", "-0.0077 0.0000 5.0781", "5.2654 0.0000 -0.0080"], "supercell_matrix": [[-2, 1, -1], [1, -2, -1], [-1, -2, 1]], "nearest_image_Å": 12.5, "means_over_directions_in_r²SCAN": {"optical_permittivity": 4.88, "static_permittivity": 23.6, "mean_longitudinal_optical_phonon_meV": 83}, "masses_of_one_band_and_valley_in_HSE06": {"electron": {"density_of_states": 1.8, "harmonic_mean": 1.8}, "hole": {"density_of_states": 2.5, "harmonic_mean": 1.7}}}, "run_times": ["HSE06 relaxation and search for lower electronic states in our DFT code, 3 runs (143 atoms): 28 to 47 s each on one H100.", "HSE06 in our DFT code: both charges' relaxations, the points of both curves, and the searches for lower electronic states, 2 runs (95 to 143 atoms): 142 to 223 s each on one H100.", "HSE06 relaxation of the perfect supercell, and band edges in the primitive cell, in our DFT code, 2 runs (96 to 144 atoms): 12 to 24 s each on one H200.", "HSE06 electron–phonon couplings with the band edges in our DFT code (143 atoms): 148 s on one H100.", "DD-r²SCAN in our DFT code: both charges' relaxations, the points of both curves, and the searches for lower electronic states (143 atoms): 278 s on one H100.", "DD-r²SCAN relaxation of the perfect supercell, and band edges in the primitive cell, in our DFT code (144 atoms): 24 s on one H200.", "HISS in our DFT code: both charges' relaxations, the points of both curves, and the searches for lower electronic states (143 atoms): 330 s on one H100.", "HISS relaxation of the perfect supercell, and band edges in the primitive cell, in our DFT code (144 atoms): 34 s on one H200.", "r²SCAN in our DFT code: both charges' relaxations, the points of both curves, and the searches for lower electronic states (143 atoms): 1,017 s on 32 vCPUs (Intel Xeon 6975P-C).", "r²SCAN relaxation of the perfect supercell, and band edges in the primitive cell, in our DFT code (144 atoms): 17 s on 32 vCPUs (AMD EPYC)."]}